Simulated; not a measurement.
{"formula": "Sr2MgH6", "space_group": "P-3m1", "property": "orbital make-up of the electronic states", "method": {"name": "r²SCAN, with Löwdin's projections of the states", "program": "our DFT code", "known_error": "In our tests on 61 crystals, our DFT code and VASP agreed within 0.05 eV on a centre and 1 point on a share nine times in ten, but another choice of orbitals often changes a share by 10 to 60% of itself, and typically moves a centre by 0.1 eV, or by 0.3 for an early metal's d and 0.7 for a metal's p."}, "notes": ["Our DFT code projects the states on free atoms' orbitals, made orthogonal by Löwdin's method, and our own script averages over energy, so counts and shares are approximate.", "A shell's centre is the mean energy of the middle 80% of its filled states, over all its element's atoms, and its marks are the means around their 10% and 90% points. Its count includes its share of the bonds, so a formally empty shell has one too.", "Energies are from the valence-band top, and states are counted down to −12 eV. A shell may have gaps between its marks, so its centre is a mean and needn't be a level. Weight in a distant band can pull a mark far out, and the centre too.", "The shares of the highest filled and the lowest empty state are means over any states that are degenerate with them. Those within 0.3 eV can differ, since a flatter band nearby can outweigh that state.", "The rest of the states lies in shells that aren't named, such as most elements' outer s, or in no orbital, as between the atoms. Most metals' empty p shells aren't projected on, so their neighbours' counts and shares take in part of that weight.", "The empty d shell of Sr is projected on for the shares, and not for the counts.", "The d shell of Sr is wide enough to take in part of the neighbours' states, so its weight in the filled states can be too high.", "The remaining notes are on the crystal's structure and ground state.", "The gap in r²SCAN is typically 20 to 30% too narrow, by our tests."], "values": {"filled_shells": {"H 1s": {"electrons_per_atom": 1.7, "centre_eV": -2.2, "lower_mark_eV": -4.1, "upper_mark_eV": -0.6}}, "shares_within_0.3_eV_of_the_valence_band_top_percent": {"H 1s": 89, "Sr 4d": 9, "the rest": 3}, "shares_within_0.3_eV_of_the_conduction_band_bottom_percent": {"Sr 4d": 66, "H 1s": 2, "the rest": 32}, "shares_of_the_highest_filled_state_percent": {"H 1s": 96, "Sr 4d": 1, "the rest": 3}, "shares_of_the_lowest_empty_state_percent": {"Sr 4d": 68, "H 1s": 1, "the rest": 31}}, "structure": {"cell": {"a": 5.471, "c": 4.187}, "sites": [["Sr", "2d", "1/3", "2/3", 0.2636], ["Mg", "1a", 0, 0, 0], ["H", "6i", 0.1767, 0.8233, 0.7652]], "relaxed_in": "r²SCAN", "starting_structure": "a calculated one from the Materials Project"}, "ground_state": {"method": "r²SCAN", "program": "our DFT code", "energy_above_hull_meV_per_atom": 5, "magnetic_order": "none"}, "run_times": {"this_property": ["Our DFT code, r²SCAN single point with density of states, 2 runs (9 atoms, 6×6×6 k-mesh, 1,872-point k-mesh for the density of states): 5 to 7 s each on 16 vCPUs (AMD EPYC).", "Of these, the runs added for the analysis of the shells (methods run: r²SCAN) used 1.9 vCPU-minutes.", "Of these, the runs added for the analysis of the band edges (methods run: r²SCAN) used 80 vCPU-seconds.", "A calculation may also rest on runs that weren't added for it."]}}